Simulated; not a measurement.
{"formula": "Mg3Si2O5(OH)4", "space_group": "P31m", "property": "electronic permittivity and Born charges", "method": {"name": "HSE06 perturbation theory, with the ions held, on the structure from r²SCAN+rVV10", "program": "dft", "known_error": "In our tests of HSE06 on 19 crystals without moments, the electronic permittivity was typically 2% from the measured one, and at worst 35% too low, but no tested crystal was molecular or hydrogen-bonded."}, "notes": ["The indices and the reflectance, at normal incidence, hold well below the gap and above the vibrations, and the polarisability is by Clausius and Mossotti's relation. A single permittivity is a mean over directions, and the single index and the reflectance follow from the mean electronic permittivity. The principal indices are listed lowest first, and the birefringence is their spread.", "Tensors have x along a and y in the plane of a and b, and a Born tensor is that of the atom at its site's listed position, with a row for each direction of the field. An element's sites are numbered in the structure's order.", "The structure's stability wasn't tested in HSE06.", "The remaining notes are on the crystal's structure and ground state.", "The gap in r²SCAN+rVV10 is typically 20 to 30% too narrow, by our tests."], "values": {"electronic_permittivity": 2.4, "refractive_index": 1.55, "principal_refractive_indices": [1.546, 1.553, 1.553], "birefringence": 0.007, "reflectance_below_the_gap": 0.047, "electronic_polarisability_Å3_per_formula_unit": 13.4, "electronic_permittivity_tensor": [[2.41, 0, 0], [0, 2.41, 0], [0, 0, 2.39]], "born_charges_e": [{"site": "Mg", "mean": 1.98, "tensor": [[2.01, 0, 0.02], [0, 2.06, 0], [0.06, 0, 1.87]]}, {"site": "H1", "mean": 0.34, "tensor": [[0.46, 0, 0], [0, 0.46, 0], [0, 0, 0.11]]}, {"site": "H2", "mean": 0.45, "tensor": [[0.37, 0, 0.08], [0, 0.37, 0], [0.12, 0, 0.61]]}, {"site": "Si", "mean": 3.21, "tensor": [[3.44, -0.01, 0], [0.01, 3.44, 0], [0, 0, 2.74]]}, {"site": "O1", "mean": -1.33, "tensor": [[-1.49, 0, 0], [0, -1.49, 0], [0, 0, -1.02]]}, {"site": "O2", "mean": -1.66, "tensor": [[-1.55, 0, 0], [0, -1.55, 0], [0, 0, -1.9]]}, {"site": "O3", "mean": -1.76, "tensor": [[-1.09, 0, -0.06], [0, -2.79, 0], [-0.09, 0, -1.4]]}, {"site": "O4", "mean": -1.37, "tensor": [[-1.38, 0, -0.05], [0, -1.39, 0], [-0.03, 0, -1.34]]}]}, "measured": ["Measured on Mg3Si2O5(OH)4 (antigorite): refractive index 1.56 (at 589 nm).", "Measured on Mg3Si2O5(OH)4 (antigorite): refractive index 1.57 (single crystal, at 589 nm, mean index).", "Measured on Mg3Si2O5(OH)4 (antigorite): refractive index 1.57 (at 589 nm, single value for birefringent crystal).", "Measured: size of the birefringence 0.008 (lizardite, at 589 nm)."], "structure": {"cell": {"a": 5.302, "c": 7.216}, "sites": [["Mg", "3c", 0.3316, 0, 0], ["H", "1a", 0, 0, 0.2891], ["H", "3c", 0.6527, 0, 0.7329], ["Si", "2b", "1/3", "2/3", 0.3837], ["O", "1a", 0, 0, 0.1562], ["O", "2b", "1/3", "2/3", 0.1629], ["O", "3c", 0.5076, 0, 0.4675], ["O", "3c", 0.6656, 0, 0.8657]], "relaxed_in": "r²SCAN+rVV10", "starting_structure": "a measured one from the Crystallography Open Database"}, "ground_state": {"method": "r²SCAN+rVV10", "program": "dft", "energy_above_hull_meV_per_atom": 0, "magnetic_order": "none"}, "run_times": {"this_property": ["HSE06 single point (18 atoms, 18 k-points): 7 s on 16 vCPUs (AMD EPYC).", "HSE06 DFPT permittivity and Born charges with their ground state (18 atoms, 18 k-points, further k-points of its own for the field's response): 32 s on 16 vCPUs (AMD EPYC).", "Together these used 10 vCPU-minutes."]}}